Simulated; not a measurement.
{"formula": "LiBaScCl6", "space_group": "P-31c", "property": "electric field gradients and quadrupole couplings", "method": {"name": "r²SCAN+rVV10", "program": "dft", "known_error": "In our tests on 74 crystals, 83 quadrupole couplings of various elements lay typically 10% from the measured ones, and within 25% four times in five, though small ones can be far off."}, "notes": ["The gradients are for atoms at rest. Vzz is the tensor's principal value of largest size. A coupling is the size of eQVzz/h, for the isotope's tabulated quadrupole moment Q (Stone, IAEA, INDC(NDS)-0833, 2021).", "The remaining notes are on the crystal's structure and ground state.", "The gap of a halide in r²SCAN+rVV10 is typically 25 to 35% too narrow, by our tests."], "structure": {"cell": {"a": 6.558, "c": 13.091}, "sites": [["Li", "2c", "1/3", "2/3", 0.25], ["Ba", "2b", 0, 0, 0], ["Sc", "2d", "2/3", "1/3", 0.25], ["Cl", "12i", 0.0062, 0.3768, 0.6402]], "relaxed_in": "r²SCAN+rVV10", "starting_structure": "a calculated one from the Alexandria database"}, "values": {"sites": {"Li": {"Vzz_1e21_V_per_m2": -0.007, "asymmetry": 0.0, "isotope": "7Li", "quadrupole_coupling_size_MHz": 0.0067, "highest_NQR_line_MHz": 0.0033}, "Ba": {"Vzz_1e21_V_per_m2": -2.73, "asymmetry": 0.0, "isotope": "137Ba", "quadrupole_coupling_size_MHz": 15.6, "highest_NQR_line_MHz": 7.8}, "Sc": {"Vzz_1e21_V_per_m2": -0.22, "asymmetry": 0.0, "isotope": "45Sc", "quadrupole_coupling_size_MHz": 1.16, "highest_NQR_line_MHz": 0.248}, "Cl": {"Vzz_1e21_V_per_m2": 4.88, "asymmetry": 0.47, "Vzz_axis": "towards a neighbouring Sc", "isotope": "35Cl", "quadrupole_coupling_size_MHz": 9.64, "highest_NQR_line_MHz": 5.0}}}, "ground_state": {"method": "r²SCAN+rVV10", "program": "dft", "energy_above_hull_meV_per_atom": 33, "magnetic_order": "none"}, "notes_on_the_results": {"notes": ["By Löwdin's projections, Cl's p orbital along the axis of Vzz holds 1.78 electrons, and the two across it 1.88 each on average. These counts move charge from anions to cations, so they compare only between sites with like neighbours, and to about 0.03 electron. In our tests an imbalance of under 0.2 electron followed the gradient poorly."]}, "run_times": {"this_property": ["r²SCAN+rVV10 single point with electric field gradients (18 atoms, 108 k-points): 12 s on 16 vCPUs (Intel Xeon).", "r²SCAN+rVV10 single point (18 atoms, 108 k-points): 14 s on 16 vCPUs (Intel Xeon).", "Together these used 6.9 vCPU-minutes."]}}